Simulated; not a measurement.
{"title": "A matched pair for the selective deposition of Ru: RuO₄, with no inhibitor, on Ru(0001) and on aminated cristobalite", "precursor": "RuO₄ [ruthenium tetroxide]", "co-reactant": "H₂ [hydrogen]", "series": ["Selective deposition: each precursor, with no inhibitor, on two surfaces. The first is bare Ru(0001), and the second is α-cristobalite SiO₂(101) with 4.9 NH₂ per nm²", "Selective deposition: RuO₄ [ruthenium tetroxide], with no inhibitor, on two surfaces. The first is bare Ru(0001), and the second is each member in turn"], "method": "Plane-wave PAW DFT, on periodic slabs. Learned potentials quenched any glass and proposed the poses and paths, and r²SCAN+rVV10 refined the lowest, so it gives the structures, bond lengths and charges. The other functionals' energies are single points on those structures, with hybrids only where the slab has a gap. A lower pose or path may exist, and only a few sorts of first reaction were searched.", "known_errors": "Such calculations failed our test of whether they predict a measured selectivity. A kinetic rule, which we fixed beforehand, turned their energies into a call of growth on one surface, on the other, or with no selectivity. It was right for 22 of 50 published cases (44%), where always saying “no selectivity” is right for 25. Of the 25 selective cases it got 6 and had 3 backwards, and it called 9 of the other 25 selective. Where all the functionals agreed it was right for 19 of 38. On 24 further cases it got 11, as does that same guess. This tests the slabs, the energies and that rule together, and says nothing of any one energy's accuracy. The simpler comparisons of rates that are given here weren't tested themselves, and neither they nor the methods' agreement should be read as a forecast of whether or where a film grows. Each surface is one small, ideal patch, which is taken to stay as it is. A rate is that of the most reactive site that was found, however scarce, so a face with few such sites can seem as reactive as one with many. Steps, grain boundaries, dirt, later reactions, the precursor's decomposition in the gas and the growth of nuclei are left out, so a ratio of first steps' rates isn't a film's selectivity. This method's transition states missed our check against measurements: r²SCAN+rVV10 put 18 of 19, mostly of small molecules on silicon and metals, lower against the gas than experiments do, and was off by 0.38 eV on average (76% of their mean size, or 3.7 decades in a rate at 250 °C), and rev-vdW-DF2 by 0.30 eV (59%). A second check judged r²SCAN+rVV10's mean errors by pass marks that we fixed beforehand. Its measurements are mostly of small molecules, and its desorptions mostly of weakly bound ones, near 200 K. The 55 free-energy barriers to desorption from metals were 22% off, mostly too high, which passes, but is no better than guessing one value for all (rev-vdW-DF2 was 30% off, mostly too low, and misses). Without Au and Ag r²SCAN+rVV10's error is 32%, which would miss. The 31 on bare oxides and graphite were 18% off, which passes (rev-vdW-DF2 was 29% off, and misses). The 20 prefactors of desorption were 1.5 decades off, mostly too high, which only just passes, but is no better than guessing one value for all. The 16 free-energy barriers to a first reaction on metals were 26% off, mostly too low, which misses (rev-vdW-DF2 was 26% off, mostly too low, and misses). The 14 free-energy barriers to a layer's decomposition on metals were 51% off, mostly too high, which misses, and is no better than guessing one value for all (rev-vdW-DF2 was 50% off, and misses). The worst was four times too high, in a perfect layer that left its fragments no free site, and 3 more layers gave no value. The 10 chances that a precursor reacts at a collision were 4.2 decades off, too high in 8, which misses, and is no better than guessing one value for all (rev-vdW-DF2 was 4.0 decades off, too high in 8, and misses). About half of those references are our estimates from the dose that saturates a face, whereas the calculation is for its best site. The 12 chances that H₂ or CH₄ reacts at a collision with a metal were 1.6 decades off, too high in 12, which passes (rev-vdW-DF2 was 1.0 decades off, too high in 10, and passes). The 43 full layers' densities were 27% off, which misses. On metals the outcome was right for 42 of 43 molecules that react on heating, and 18 of 27 that leave whole, which misses. Another 5 of its slowest cases hadn't ended. No rate was checked for a precursor of Mo, Ru or Hf, on a native oxide, or for any precursor on a layer. The aminated cristobalite slab isn't in its lowest form. The values here count from the slab as it was prepared, unless they say otherwise. We didn't test whether a state has taken a lower form.", "definitions": "Energies are electronic ones, in eV, with no zero-point term. A binding energy, a top and a reaction energy count from the surface and the molecule apart, and are negative where they lie lower. A reaction's top is its highest saddle, or what stands in for one, and its products may lie higher still. Its barrier is that top above the whole molecule's bound state, as it's given. No barrier was searched between that state and the gas or a path's start, so the desorption barrier is taken as the binding's size. A reaction's values are those of the site where its path was followed, and its product may lie lower at another. A table of the fastest reaction's rates takes each method's own fastest at each temperature. A star marks what is bound to the surface, and ·H a molecule or ligand that has taken up a hydrogen.", "rates": {"about": "Rates are by transition-state theory, from each named method's energies on r²SCAN+rVV10's structures, with a value for each temperature. The spread is the range of the methods' logarithms. rev-vdW-DF2 and optB88-vdW are close kin, so their agreement shows little. Gases are ideal, with their translation, rigid rotation, symmetry number and spin. Calculated vibrations are r²SCAN+rVV10's harmonic ones, of the whole molecule and of the surface's light atoms that it engages. A small imaginary one counts as real, and any under 50 cm⁻¹ is raised to that. Every site is taken to cover 0.2 nm², to match the calculated one, to ignore its neighbours and to trap each molecule that strikes it while it's empty. Desorption follows from that by detailed balance. “At once” marks a constant over kT/h, about 10¹³ s⁻¹, where this theory fails and no spread is given. A reaction's rate is how fast an unreacted site is converted for good, if that were its only reaction. A product can fall back until its by-product leaves, or until a further step uses it up, which is assumed to take a second. Only the time that a site spends unreacted is counted, so a rate can exceed that step's. An H atom that splits off an arriving molecule on a metal is assumed not to return. The rate includes the wait for a molecule, so it can't exceed the collisions, and methods that all reach that limit may still differ on the barrier. Tunnelling, other conformers and a weakly bound molecule's free gliding are left out, so the spread isn't the whole error. These are single steps on an ideal face, and not rates of growth.", "celsius": [150, 250, 350], "pressures_Pa": {"precursor": 10, "co-reactant": 100}}, "surfaces": {"Ru(0001)": {"is": "bare Ru(0001)", "work_function_eV": {"r²SCAN+rVV10": 5.15}}, "aminated cristobalite": {"is": "α-cristobalite SiO₂(101) with 4.9 NH₂ per nm²", "note": "Its top sheet keeps the crystal's tilts. In r²SCAN+rVV10 another pattern of tilts is lower, by 9 meV for each NH₂.", "slab's_band_edges_from_the_vacuum_eV": {"r²SCAN+rVV10": {"highest_filled": -5.94, "lowest_empty": -0.5}, "HSE06-D3(BJ)": {"highest_filled": -6.7, "lowest_empty": -0.61}}}}, "precursor_on_the_clean_surfaces": {"Ru(0001)": {"cell": "1.01 nm², 64 atoms before the gas, 3×3 k-points and 540 eV", "doubts": ["Some of these results are doubtful; see the notes after them."], "whole_molecule": {"held_by": "9 bonds between its O and the face's Ru and 1 bond between its Ru and the face's Ru", "shortest_distances_Å": {"its O to the face's Ru": 2.13, "its Ru to the face's Ru": 2.78}, "its_most_stretched_bond": "Ru–O, by 17%", "bader_charge_of_the_bound_molecule_e": -1.9, "binding_energy_eV": {"r²SCAN+rVV10": -4.76, "rev-vdW-DF2": -4.09, "optB88-vdW": -4.15, "spread": "0.67 eV (14%)"}, "vibrations": "calculated", "desorption": {"log10_prefactor_per_second_at_250_C": 16.8, "log10_rate_constant_per_second": {"r²SCAN+rVV10": [-39.2, -28.5, -21.2], "rev-vdW-DF2": [-31.1, -21.9, -15.7], "optB88-vdW": [-31.9, -22.5, -16.2], "spread": [8.1, 6.6, 5.5]}}}, "fastest_reaction_by_r²SCAN+rVV10_at_250_C": {"equation": "RuO₄ → RuO₃* + O*", "doubts": ["Some of these results are doubtful; see the notes after them."], "sort": "scission of its Ru–O bond", "lengths_at_its_top_Å": {"Ru–O, parting": 2.31}, "bader_charge_of_the_gas's_atoms_at_its_end_e": -2.4, "barrier_eV": "Its top lies below the bound state that is given.", "top_eV": {"r²SCAN+rVV10": -5.26, "rev-vdW-DF2": -4.54, "optB88-vdW": -4.56, "spread": "0.72 eV (14%)"}, "reaction_energy_eV": {"r²SCAN+rVV10": -5.64, "rev-vdW-DF2": -4.83, "optB88-vdW": -4.86, "spread": "0.81 eV (14%)"}, "vibrations": "calculated", "notes_on_the_results": {"doubts": ["One of its bonds parts where no saddle was located, so its saddle is that of another stage.", "Its reaction energy is that of a lower form of the product, to which no way was calculated."]}}, "log10_rate_of_the_fastest_reaction_per_site_per_second": {"r²SCAN+rVV10": [4.3, 4.3, 4.2], "rev-vdW-DF2": [4.3, 4.3, 4.2], "optB88-vdW": [4.3, 4.3, 4.2], "spread": [0.0, 0.0, 0.0]}, "notes_on_the_results": {"doubts": ["The search for poses also met a reacted state (RuO₄ → RuO₂* + O* + O*) at about -6.7 eV in r²SCAN+rVV10, below the bound molecule and every product on the surface that is given. No path to it is given, so the molecule may be held more firmly than these values and rates suggest.", "One of its paths starts from a minimum at about -5.3 eV in r²SCAN+rVV10, which lies below the bound molecule but wasn't counted as whole. A molecule that settles there is held more firmly, and may face higher barriers, than is given."]}}, "aminated cristobalite": {"cell": "1.63 nm², 120 atoms before the gas, 1×1 k-points and 540 eV", "whole_molecule": {"held_by": "no bond or hydrogen bond, going by distances", "shortest_distances_Å": {"its Ru to the face's N": 2.71}, "bader_charge_of_the_bound_molecule_e": -0.12, "binding_energy_eV": {"r²SCAN+rVV10": -0.5, "rev-vdW-DF2": -0.34, "optB88-vdW": -0.5, "HSE06-D3(BJ)": -0.46, "ωB97M-V": -0.39, "spread": "0.16 eV (32%)"}, "vibrations": "calculated", "desorption": {"log10_prefactor_per_second_at_250_C": 15.7, "log10_rate_constant_per_second": {"r²SCAN+rVV10": [11.0, 12.0, 12.5], "rev-vdW-DF2": ["at once", "at once", "at once"], "optB88-vdW": [11.0, 11.9, 12.5], "HSE06-D3(BJ)": [11.4, 12.3, 12.8], "ωB97M-V": [12.4, "at once", "at once"]}}}, "fastest_reaction_by_r²SCAN+rVV10_at_250_C": {"equation": "N–H* + RuO₄ → N–RuO₃(OH)*", "doubts": ["Some of these results are doubtful; see the notes after them."], "sort": "addition of the face's N–H to its oxo ligand", "lengths_at_its_top_Å": {"N–H, parting": 1.4, "H–O, forming": 1.12, "Ru–N, forming": 2.24}, "bader_charge_of_the_gas's_atoms_at_its_end_e": -0.51, "barrier_eV": {"r²SCAN+rVV10": 1.43, "rev-vdW-DF2": 1.32, "optB88-vdW": 1.37, "HSE06-D3(BJ)": 1.47, "spread": "0.15 eV (10%)"}, "top_eV": {"r²SCAN+rVV10": 0.93, "rev-vdW-DF2": 0.99, "optB88-vdW": 0.87, "HSE06-D3(BJ)": 1.01, "spread": "0.14 eV (15%)"}, "reaction_energy_eV": {"r²SCAN+rVV10": 0.32, "rev-vdW-DF2": 0.43, "optB88-vdW": 0.31, "HSE06-D3(BJ)": 0.36, "spread": "0.12 eV (38%)"}, "vibrations": "calculated", "log10_prefactor_per_second_at_250_C": 12.4, "notes_on_the_results": {"doubts": ["By r²SCAN+rVV10 at 250 °C its product mostly falls back, so its rate rests on the assumed further step, and would be higher if that is quicker.", "Its reaction energy is that of a lower form of the product, to which no way was calculated."]}}, "log10_rate_of_the_fastest_reaction_per_site_per_second": {"r²SCAN+rVV10": [-17.6, -16.7, -16.1], "rev-vdW-DF2": [-18.9, -17.8, -17.0], "optB88-vdW": [-17.5, -16.7, -16.1], "HSE06-D3(BJ)": [-18.1, -17.1, -16.4], "spread": [1.4, 1.1, 0.9]}}}, "co_reactant_on_the_clean_surface": {"Ru(0001)": {"cell": "1.01 nm², 64 atoms before the gas, 3×3 k-points and 510 eV", "doubts": ["Some of these results are doubtful; see the notes after them."], "whole_molecule": {"held_by": "2 bonds between its H and the face's Ru", "shortest_distances_Å": {"its H to the face's Ru": 1.7}, "its_most_stretched_bond": "H–H, by 28%", "bader_charge_of_the_bound_molecule_e": -0.07, "binding_energy_eV": {"r²SCAN+rVV10": -0.68, "rev-vdW-DF2": -0.51, "optB88-vdW": -0.43, "spread": "0.25 eV (37%)"}, "vibrations": "calculated", "desorption": {"log10_prefactor_per_second_at_250_C": 14.7, "log10_rate_constant_per_second": {"r²SCAN+rVV10": [7.1, 8.5, 9.5], "rev-vdW-DF2": [9.1, 10.2, 10.9], "optB88-vdW": [10.1, 11.0, 11.6], "spread": [3.0, 2.5, 2.1]}}}, "fastest_reaction_by_r²SCAN+rVV10_at_250_C": {"equation": "H₂ → H* + H*", "doubts": ["Some of these results are doubtful; see the notes after them."], "sort": "scission of its H–H bond", "lengths_at_its_top_Å": {"H–H, parting": 1.17}, "bader_charge_of_the_gas's_atoms_at_its_end_e": -0.56, "barrier_eV": {"r²SCAN+rVV10": 0.02, "rev-vdW-DF2": 0.03, "optB88-vdW": 0.04, "spread": "0.02 eV"}, "top_eV": {"r²SCAN+rVV10": -0.66, "rev-vdW-DF2": -0.48, "optB88-vdW": -0.38, "spread": "0.28 eV (42%)"}, "reaction_energy_eV": {"r²SCAN+rVV10": -1.38, "rev-vdW-DF2": -1.17, "optB88-vdW": -1.04, "spread": "0.34 eV (25%)"}, "vibrations": "calculated", "notes_on_the_results": {"doubts": ["By r²SCAN+rVV10 at 250 °C its H could return within a second, so its rate holds only if that H is carried off."]}}, "log10_rate_of_the_fastest_reaction_per_site_per_second": {"r²SCAN+rVV10": [6.3, 6.2, 6.2], "rev-vdW-DF2": [6.3, 6.2, 6.2], "optB88-vdW": [6.3, 6.2, 6.2], "spread": [0.0, 0.0, 0.0]}, "notes_on_the_results": {"doubts": ["The bound molecule has a bond far longer than in the gas (H–H, by 28%), so it's only loosely called whole."]}}}, "comparison": {"about": "These are calculated steps on ideal slabs, and no forecast of whether or where a film grows, even where the methods agree. A rule that we built on such steps called 22 of 50 published cases of selective deposition rightly (44%), where always saying “no selectivity” gets 25. What follows comes from the same states as the rates above. The precursor's uptake is how often an empty site gains it for at least a second. Where the bound molecule stays that long, every collision is assumed to count, less any that a calculated saddle before that state turns back. Otherwise it's the collisions times the chance of its likeliest reaction that leaves its central atom there. It has a range where a product can fall back or carry that atom off, or where the whole molecule, if it ignored its neighbours, would fill most sites but leaves within a second, as the further step that uses that state up takes a second or no time. Where r²SCAN+rVV10 has a by-product leave within that second, its calculated exit is the further step, and gives no range.", "log10_of_the_precursor's_uptake_on_Ru(0001)_over_that_on_aminated cristobalite": {"r²SCAN+rVV10": ["14.5 to 21.9", "12.4 to 21.0", "10.9 to 20.3"], "rev-vdW-DF2": ["15.1 to 23.2", "12.9 to 22.1", "11.3 to 21.2"], "optB88-vdW": ["13.8 to 21.8", "11.8 to 20.9", "10.4 to 20.3"], "spread": [1.4, 1.2, 0.9]}, "at_250_C": "By r²SCAN+rVV10, on Ru(0001) the precursor binds by 4.8 eV and stays, and is assumed to be taken up at every collision, which is an upper limit, as any barrier on its way in is left out. On aminated cristobalite the precursor is taken up by reacting (N–H* + RuO₄ → N–RuO₃(OH)*), at under 10^-10 s⁻¹, or at about 10^-8 s⁻¹ if that product, which can fall back, is used up at once. Its calculated uptake is at least tenfold faster on Ru(0001) by all 3 methods."}}